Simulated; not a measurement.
{"formula": "Ca5PdGa2", "space_group": "I4/mcm", "property": "Bader charges", "method": {"name": "r²SCAN, with Bader's analysis of the density", "program": "our DFT code", "known_error": "In our tests on over 100 crystals, our DFT code's and VASP's mean charges of an element differed by 0.01 e in the median, and by about 0.3 e at most, in perchlorates, where our DFT code's match a calculation with all the electrons."}, "notes": ["A Bader charge is not an oxidation state: in a salt it's usually smaller, and in an alloy it also counts how the atoms share the space.", "Our own script averages the atoms' charges, and gives any maximum of the density on a bond between two like atoms of a non-metal or metalloid to those atoms.", "Electrons between the atoms, as in an electride, count as an atom's unless the density has a maximum there."], "structure": {"cell": {"a": 7.814, "c": 14.674}, "sites": [["Ca", "4c", 0, 0, 0], ["Ca", "16l", 0.1749, 0.6749, 0.1457], ["Pd", "4a", 0, 0, 0.25], ["Ga", "8h", 0.3862, 0.8862, 0]], "relaxed_in": "r²SCAN", "starting_structure": "a calculated one from the Alexandria database"}, "values": {"mean_charges_e": {"Ca": 1.26, "Pd": -2.55, "Ga": -1.89}, "mean_basin_volumes_Å3": {"Ca": 17.3, "Pd": 55.6, "Ga": 40.9}}, "ground_state": {"method": "r²SCAN", "program": "our DFT code", "energy_above_hull_meV_per_atom": 61, "magnetic_order": "none"}, "run_times": {"this_property": ["Our DFT code, r²SCAN single point with Bader charges (16 atoms, 200 k-points): 72 s on 4 vCPUs (Intel Xeon)."]}}